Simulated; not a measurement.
{"formula": "C24H30O18P6Tb2", "space_group": "P-1", "property": "Bader charges", "method": {"name": "r²SCAN+rVV10, with Bader's analysis of the density", "program": "our DFT code", "known_error": "In our tests on ten compounds of lanthanides with 4f in the core, our DFT code's charge on the lanthanide was 0.03 to 0.08 e higher than VASP's, and no other element's differed by more."}, "notes": ["Sites are numbered by element in the order of the structure's list, and are given only where an element's atoms differ by 0.05 e or more.", "A Bader charge is not an oxidation state: in a salt it's usually smaller, and in an alloy it also counts how the atoms share the space.", "Our own script averages the atoms' charges, and gives any maximum of the density on a bond between two like atoms of a non-metal or metalloid to those atoms.", "The remaining notes are on the crystal's structure and ground state.", "Tb is calculated as trivalent, with its 4f electrons held in the core, so their moment and levels are left out. Its PAW file is pslibrary's, regenerated with an added f projector that was set by agreement with VASP.", "Tb's filled 4f level can really lie above the anions' bands, and narrow the gap greatly.", "The gap in r²SCAN+rVV10 is usually too narrow, unless a real 4f level lies inside it."], "values": {"mean_charges_e": {"Tb": 2.34, "H": 0.18, "C": -0.2, "P": 3.66, "O": -1.52}, "charges_of_unlike_sites_e": {"H1": 0.05, "H2": 0.66, "H3": 0.04, "H4": 0.05, "H5": 0.07, "H6": 0.04, "H7": 0.06, "H8": 0.08, "H9": 0.07, "H10": 0.66, "H11": 0.07, "H12": 0.09, "H13": 0.67, "H14": 0.05, "H15": 0.06, "C1": -0.04, "C2": -0.04, "C3": -0.02, "C4": -0.68, "C5": -0.05, "C6": -0.69, "C7": -0.03, "C8": -0.02, "C9": -0.01, "C10": -0.04, "C11": -0.69, "C12": -0.04, "O1": -1.55, "O2": -1.47, "O3": -1.55, "O4": -1.54, "O5": -1.55, "O6": -1.55, "O7": -1.54, "O8": -1.47, "O9": -1.46}, "mean_basin_volumes_Å3": {"Tb": 14.3, "H": 5.5, "C": 10.6, "P": 3.5, "O": 18.1}}, "structure": {"cell": {"a": 8.929, "b": 9.316, "c": 12.034, "alpha": 67.91, "beta": 70.1, "gamma": 64.64}, "sites": [["Tb", "2i", 0.1579, 0.2023, 0.0065], ["H", "2i", 0.0388, 0.7465, 0.4985], ["H", "2i", 0.1025, 0.938, 0.7797], ["H", "2i", 0.0911, 0.867, 0.6057], ["H", "2i", 0.125, 0.3968, 0.3148], ["H", "2i", 0.173, 0.5416, 0.6938], ["H", "2i", 0.184, 0.0818, 0.4346], ["H", "2i", 0.2455, 0.7391, 0.3082], ["H", "2i", 0.2944, 0.5904, 0.2314], ["H", "2i", 0.3033, 0.2508, 0.6022], ["H", "2i", 0.3299, 0.8377, 0.9969], ["H", "2i", 0.3861, 0.4294, 0.7037], ["H", "2i", 0.3688, 0.9552, 0.7023], ["H", "2i", 0.416, 0.658, 0.894], ["H", "2i", 0.3967, 0.4687, 0.4359], ["H", "2i", 0.4206, 0.1854, 0.3166], ["C", "2i", 0.0208, 0.6382, 0.4996], ["C", "2i", 0.0708, 0.4424, 0.396], ["C", "2i", 0.0933, 0.5825, 0.3942], ["C", "2i", 0.1907, 0.674, 0.2826], ["C", "2i", 0.2236, 0.8391, 0.5587], ["C", "2i", 0.2873, 0.5509, 0.7009], ["C", "2i", 0.2754, 0.9606, 0.4633], ["C", "2i", 0.3409, 0.6826, 0.5964], ["C", "2i", 0.4455, 0.9306, 0.4045], ["C", "2i", 0.4366, 0.2254, 0.5578], ["C", "2i", 0.4997, 0.9366, 0.6975], ["C", "2i", 0.4891, 0.3476, 0.4634], ["P", "2i", 0.0584, 0.8275, 0.1776], ["P", "2i", 0.242, 0.5837, 0.8484], ["P", "2i", 0.4888, 0.0666, 0.1552], ["O", "2i", 0.0112, 0.2577, 0.8669], ["O", "2i", 0.0888, 0.0572, 0.7439], ["O", "2i", 0.1027, 0.751, 0.8552], ["O", "2i", 0.1588, 0.931, 0.0753], ["O", "2i", 0.1907, 0.4438, 0.9458], ["O", "2i", 0.3051, 0.1177, 0.1522], ["O", "2i", 0.3946, 0.0935, 0.8773], ["O", "2i", 0.4154, 0.5796, 0.8567], ["O", "2i", 0.4388, 0.7909, 0.9396]], "relaxed_in": "r²SCAN+rVV10", "starting_structure": "a measured one from the Crystallography Open Database"}, "ground_state": {"method": "r²SCAN+rVV10", "program": "our DFT code", "energy_above_hull_meV_per_atom": 87, "magnetic_order_without_4f_moments": "none"}, "notes_on_the_results": {"notes": ["The basins leave out 3% of the cell, where the density is under 0.001 electrons per bohr³."]}, "run_times": {"this_property": ["Our DFT code, r²SCAN+rVV10 single point with Bader charges (80 atoms, 60 k-points): 79 s on 16 vCPUs (AMD EPYC)."]}}